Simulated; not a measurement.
{"formula": "Sr4MnN4", "space_group": "P-1", "property": "relaxed structure and formation energy", "method": {"name": "r²SCAN", "program": "dft", "known_error": "On compounds other than oxides and halides in our tests, it missed measured formation enthalpies by 0.06 eV per atom and volumes by 1.6% on average. Its competing phases and elements may have used any of our builds. Put on one zero, their energies agreed within 0.13 meV per atom in nine of ten, but about one magnetic run in fifty ended in another state."}, "notes": ["The hull is built from a list of measured and predicted phases of these elements, in the same method. Most of those were relaxed by a learned potential and then loosely by DFT, which in a few left the potential's cell as it was.", "In our tests the cohesive energies of 22 transition metals missed by 0.4 eV per atom on average, and a compound carries its elements' errors in proportion.", "A label such as Sr1 counts that element's sites, in the structure's order.", "The formation energy is relative to fcc Sr (ferromagnetic in r²SCAN, unlike the real metal; the moments lower that metal by about 8 meV per Sr atom), antiferromagnetic δ-Mn (lower in r²SCAN than its usual form) and N₂ molecules.", "Its gap is called direct or indirect in the zone of the magnetic cell, which is twice as large as the crystal's primitive cell and folds its bands.", "r²SCAN can choose the wrong magnetic order, or give one to a crystal that really has none."], "caution": "Some of these results are doubtful; see the notes after them.", "structure": {"cell": {"a": 6.16, "b": 6.501, "c": 9.274, "alpha": 108.36, "beta": 100, "gamma": 93.36}, "sites": [["Sr", "2i", 0.2333, 0.4786, 0.3633], ["Sr", "2i", 0.268, 0.3365, 0.8735], ["Sr", "2i", 0.2617, 0.9675, 0.0871], ["Sr", "2i", 0.2406, 0.0662, 0.4834], ["Mn", "2i", 0.2879, 0.7222, 0.7305], ["N", "2i", 0.0702, 0.8902, 0.7778], ["N", "2i", 0.1853, 0.4414, 0.6299], ["N", "2i", 0.4663, 0.7172, 0.9018], ["N", "2i", 0.4567, 0.8251, 0.6216]], "relaxed_in": "r²SCAN", "before_relaxation": {"source": "a calculated one from the Materials Project", "space_group": "P-1", "cell": {"a": 6.197, "b": 6.796, "c": 9.021, "alpha": 105.38, "beta": 95.73, "gamma": 95.54}, "sites": [["Sr", "2i", 0.2274, 0.4714, 0.3699], ["Sr", "2i", 0.2558, 0.3827, 0.9077], ["Sr", "2i", 0.2619, 0.9744, 0.1049], ["Sr", "2i", 0.267, 0.0801, 0.5574], ["Mn", "2i", 0.2984, 0.7247, 0.7371], ["N", "2i", 0.0941, 0.8931, 0.7783], ["N", "2i", 0.1828, 0.4658, 0.6506], ["N", "2i", 0.4626, 0.7245, 0.9109], ["N", "2i", 0.4769, 0.8058, 0.6151]]}}, "values": {"formation_energy_eV_per_atom": -0.78, "energy_above_hull_meV_per_atom": 78, "cohesive_energy_eV_per_atom": 4.06, "band_gap_eV": 0.41, "gap_is_direct": false, "least_direct_gap_eV": 0.6, "density_g_per_cm3": 4.45, "volume_Å3_per_atom": 19.14, "magnetic_order": "antiferromagnetic", "kind_of_order_is_decided_in_this_method": true, "net_moment_μB_per_formula_unit": 0.0, "dimensions_of_bonding": 3, "is_polar": false, "nearest_neighbours_Å": {"Mn–N": 1.78, "Sr–N": 2.42}, "neighbours": {"Sr1": "6 N (5 at 2.62 to 2.84 and 1 at 3.31 Å), 1 Sr at 3.21 Å and 2 Mn at 3.22 and 3.25 Å [1 more N at 3.58 Å]", "Sr2": "4 N at 2.54 to 2.88 Å [SrN₄, all to one side, with angles of 66 to 168°]", "Sr3": "5 N at 2.53 to 2.82 Å", "Sr4": "4 N at 2.42 to 2.92 Å [SrN₄, with angles of 87 to 151°]", "Mn": "4 N at 1.78 to 1.81 Å [MnN₄ tetrahedron, angles 104 to 113°]", "N1 and N4": "1 Mn at 1.80 to 1.81 Å and 5 Sr at 2.42 to 2.92 Å", "N2": "1 Mn at 1.79 Å and 4 Sr at 2.47 to 2.67 Å", "N3": "1 Mn at 1.78 Å and 5 Sr (4 at 2.53 to 2.61 and 1 at 3.31 Å)"}, "shortest_distances_of_other_pairs_Å": {"Sr–Sr": 3.13, "Sr–Mn": 3.19}, "lowest_mixture_of_other_formulas": [{"formula": "Sr5MnN5", "space_group": "C2/m", "share_of_atoms": 0.611, "formation_energy_eV_per_atom": -0.842, "structure_is_by_analogy": true}, {"formula": "Sr3MnN3", "space_group": "P6_3/m", "share_of_atoms": 0.389, "formation_energy_eV_per_atom": -0.883, "structure_is_from": "the Materials Project"}], "energy_above_that_mixture_meV_per_atom": 78}, "notes_on_the_results": {"notes": ["DFT reaches this structure both by itself and after a learned potential has taken the relaxation's first steps. No distortion of lower symmetry was looked for, except any that an order of spins or orbitals brings, so the crystal may be unstable against one.", "The crystal's relaxation moved far from the starting structure.", "Through its 4 to 6 N, each Sr shares faces with 0 to 2 Sr, edges with 2 to 4 Sr and 0 to 3 Mn, and corners with 8 to 12 Sr (Sr–N–Sr 84 to 166°) and 0 to 4 Mn. Through its 4 N, Mn shares edges with 6 Sr, and corners with 7 Sr.", "Another structure of this formula, one from the Materials Project in space group Pnma, lies 32 meV per atom below the crystal. That structure has a formation energy of −0.812 eV per atom and 19.4 Å³ per atom, and is listed with 36 atoms in its primitive cell. On its own mesh of k-points, that structure's gap is 0.4 eV in r²SCAN (a full calculation may find another magnetic order, and a gap that differs by about 1 eV).", "Without a U, the gap in r²SCAN of a compound with moments on an open d shell can be several times too narrow."]}, "run_times": {"relaxation_and_ground_state": ["The learned potential PET-OMat, first guess at the structure, which DFT may not use (18 atoms): 11 s on 4 vCPUs (AMD EPYC).", "r²SCAN single point, 41 runs: from 10 s (18 atoms, 36 k-points, spin-polarised) to 2.9 min (36 atoms, 72 k-points, spin-polarised, light settings) on 16 vCPUs, summing to 32 min.", "r²SCAN relaxation, 5 runs (spin-polarised): from 25 s (18 atoms, 48 k-points, 6 steps) to 60 s (18 atoms, 72 k-points, 7 steps) on 16 vCPUs (AMD EPYC), summing to 3.8 min.", "r²SCAN single point with band energies, 5 runs (36 atoms, 60 k-points, spin-polarised): from 36 s (bands at 15 k-points) to 1.9 min (bands at 116 k-points) on 16 vCPUs, summing to 6.7 min.", "Together these used 11 vCPU-hours."]}}